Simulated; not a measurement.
{"material": "amorphous In₆₅Ga₃₅ oxide", "family": "amorphous oxide semiconductors", "design": {"base": "In", "second": "Ga", "second_percent": 35, "third": null, "third_percent": 0, "fourth": null, "fourth_percent": 0}, "nominal_atomic_percent": {"Ga": 14.0, "In": 26.0, "O": 60.0}, "method": "One cell of this glass, which learned potentials quenched from the melt and DFT then relaxed. One cell's values scatter about the glass's. Springs kept the hot anions from pairing. So fast a quench leaves more disorder than a real glass has, and the composition may really crystallise or unmix. VASP then calculated the cells in r²SCAN+rVV10 at one k-point, without spin. A cell counts as relaxed if no force is over 0.15 eV/Å. A learned potential proposes how the ions follow a strain or a field, and directions in which it slides are pinned. That can leave one cell's modulus a fifth too high. The moduli are Voigt's averages, an upper bound. Neighbours are counted within 1.32 times the cation's usual distance to its three nearest anions, and their means are over the cations. The mean bond length averages each kind of bond's median. The formation energy is from the elements' crystals and molecules, whose runs had their own cutoff and k-meshes, with no correction. The electrons' responses are plain r²SCAN's. The spectrum is of independent electrons on a finer mesh, with the empty bands raised by HSE06's shift. Tauc's line is fitted where α is 30,000 to 200,000 per cm, and no gap is given where it ends well below the cells' lowest transitions. The index is at 633 nm, from ε∞ in a finite field, with that spectrum's dispersion.", "check_against_measurements": {"summary": "Against measurements on dense films and bulk glasses of oxides and oxynitrides, this method's mean error, and its root-mean-square error in a change, were: density 1% low and 5% (45 cases); Young's modulus 18% low and 21% (29 cases); index 1% high and 3% (34 cases); dielectric constant κ 3% low and 37% (76 cases); Tauc gap 13% low and 23% (31 cases, and 1 with no value). Over amorphous materials of all sorts, they were 1% high and 2% for 50 bond lengths, and 1% high and 13% for 53 coordination numbers. No formation energy or thermal conductivity was compared.", "properties": {"density": {"bar": "met", "least_change_taken_as_resolved": "12%"}, "Young's modulus": {"bar": "missed, with an error in a change of 21% (23% among films), against a bar of 11% and 64% for predicting no change", "least_change_taken_as_resolved": "26%"}, "refractive index": {"bar": "missed, with an error in a change of 4.1% among films, against a bar of 3.5% and 19% for predicting no change", "least_change_taken_as_resolved": "7%"}, "dielectric constant κ": {"bar": "missed, with an error in a change of 37% (45% among films), against a bar of 15% and 90% for predicting no change", "least_change_taken_as_resolved": "57%"}, "mean bond length": {"bar": "missed, with an error in a change of 2.7% among films, against a bar of 2% and 22% for predicting no change", "least_change_taken_as_resolved": "4%"}, "mean coordination number": {"bar": "missed, with an error in a change of 13% (15% among films), against a bar of 10% and 69% for predicting no change", "least_change_taken_as_resolved": "17%"}}}, "atoms_in_the_cell": {"Ga": 14, "In": 26, "O": 60}, "density_g_per_cm3": 6.399, "youngs_modulus_gpa": 118.05, "mean_coordination": 5.275, "mean_bond_length_angstrom": 2.083, "formation_energy_ev_per_atom": -1.874, "bulk_modulus_gpa": 94.943, "shear_modulus_gpa": 45.658, "failures": [], "structure_from_the_learned_potential": {"cubic_cell_side_angstrom": 10.877, "positions_angstrom": {"Ga": [[9.549, 1.345, 2.558], [9.187, 3.914, 4.64], [3.536, 3.308, 1.062], [7.983, 7.142, 4.722], [1.98, 6.184, 1.216], [7.148, 7.177, 8.252], [5.543, 0.759, 1.139], [3.433, 3.027, 4.255], [4.264, 8.471, 7.636], [1.288, 8.393, 6.514], [1.759, 3.973, 9.373], [5.625, 6.887, 2.563], [8.429, 0.953, 10.604], [4.084, 3.832, 7.81]], "In": [[1.172, 7.146, 9.254], [6.328, 4.409, 5.183], [0.145, 7.149, 3.585], [8.472, 6.829, 0.613], [7.867, 9.526, 2.334], [1.128, 4.158, 6.277], [3.239, 8.994, 1.34], [9.458, 1.89, 7.615], [3.852, 0.832, 9.35], [1.732, 1.064, 6.718], [9.666, 4.247, 9.875], [5.979, 9.241, 10.209], [4.602, 6.086, 10.392], [9.606, 5.972, 7.279], [7.066, 3.841, 1.123], [4.916, 9.528, 4.194], [6.789, 3.369, 8.679], [3.498, 6.573, 4.748], [10.836, 9.376, 1.218], [0.846, 1.163, 10.345], [1.902, 0.77, 2.949], [6.849, 10.67, 7.233], [0.113, 3.937, 1.847], [6.811, 1.434, 4.083], [9.995, 10.189, 5.032], [9.612, 9.377, 8.621]], "O": [[4.907, 2.336, 8.526], [0.057, 10.807, 3.193], [2.656, 7.308, 10.697], [6.81, 5.886, 1.613], [9.525, 7.959, 2.168], [10.361, 5.112, 5.494], [7.512, 1.505, 8.097], [5.26, 5.761, 4.072], [9.152, 10.864, 1.186], [2.572, 1.534, 4.901], [5.376, 7.378, 8.745], [2.571, 2.78, 2.565], [4.309, 10.564, 0.173], [0.061, 2.256, 6.274], [1.566, 7.211, 5.161], [1.602, 10.613, 0.845], [8.166, 2.775, 10.416], [5.21, 2.553, 1.156], [1.969, 0.359, 8.652], [8.511, 0.138, 3.83], [4.971, 10.067, 8.321], [5.647, 4.516, 7.139], [9.237, 4.894, 0.92], [2.41, 3.074, 7.545], [10.614, 8.404, 10.214], [8.539, 6.437, 9.265], [0.974, 5.008, 10.867], [3.322, 5.015, 9.029], [10.223, 2.924, 3.53], [8.051, 5.363, 4.188], [9.598, 8.071, 4.853], [4.066, 7.809, 3.089], [7.716, 6.733, 6.556], [5.059, 7.854, 0.724], [3.613, 5.151, 1.221], [7.852, 2.879, 5.38], [10.669, 7.869, 7.541], [2.488, 8.136, 7.89], [5.235, 2.846, 4.261], [0.198, 2.86, 9.213], [7.791, 2.279, 2.345], [6.704, 0.369, 10.604], [0.637, 5.338, 8.184], [10.76, 2.039, 1.152], [6.104, 10.718, 2.613], [1.021, 10.088, 5.943], [5.982, 10.847, 5.409], [7.516, 9.027, 8.472], [2.892, 4.542, 5.205], [4.429, 8.211, 5.846], [1.424, 7.955, 2.017], [2.646, 2.552, 10.482], [6.811, 8.121, 3.631], [3.474, 10.377, 2.949], [8.8, 4.026, 7.954], [7.654, 8.681, 0.409], [6.182, 4.696, 10.173], [9.818, 0.461, 9.429], [9.101, 10.608, 6.861], [1.076, 5.488, 2.745]]}}, "structure_relaxed_by_dft": {"cubic_cell_side_angstrom": 10.85, "positions_angstrom": {"Ga": [[9.523, 1.334, 2.554], [9.17, 3.89, 4.618], [3.53, 3.31, 1.057], [7.949, 7.127, 4.696], [1.981, 6.189, 1.237], [7.113, 7.121, 8.236], [5.518, 0.755, 1.142], [3.427, 3.03, 4.238], [4.246, 8.45, 7.62], [1.281, 8.374, 6.51], [1.753, 3.953, 9.33], [5.596, 6.88, 2.527], [8.411, 0.96, 10.566], [4.075, 3.855, 7.764]], "In": [[1.165, 7.102, 9.258], [6.319, 4.412, 5.16], [0.128, 7.096, 3.604], [8.478, 6.815, 0.614], [7.843, 9.502, 2.33], [1.121, 4.144, 6.25], [3.212, 8.985, 1.331], [9.442, 1.884, 7.589], [3.861, 0.844, 9.317], [1.746, 1.062, 6.698], [9.643, 4.265, 9.83], [5.967, 9.216, 10.183], [4.592, 6.076, 10.373], [9.581, 5.965, 7.229], [7.057, 3.838, 1.116], [4.895, 9.511, 4.176], [6.777, 3.368, 8.636], [3.49, 6.557, 4.731], [10.8, 9.347, 1.237], [0.851, 1.143, 10.311], [1.882, 0.777, 2.933], [6.833, 10.646, 7.219], [0.142, 3.911, 1.836], [6.792, 1.429, 4.082], [9.969, 10.165, 5.028], [9.566, 9.33, 8.626]], "O": [[4.9, 2.34, 8.455], [0.054, 10.755, 3.186], [2.662, 7.313, 10.682], [6.805, 5.877, 1.589], [9.483, 7.925, 2.197], [10.348, 5.12, 5.44], [7.504, 1.491, 8.112], [5.244, 5.742, 4.036], [9.124, 10.831, 1.181], [2.568, 1.531, 4.88], [5.344, 7.354, 8.74], [2.541, 2.795, 2.552], [4.289, 10.535, 0.165], [0.063, 2.246, 6.237], [1.56, 7.185, 5.158], [1.603, 10.569, 0.839], [8.159, 2.786, 10.389], [5.204, 2.557, 1.156], [1.975, 0.35, 8.629], [8.483, 0.141, 3.835], [4.955, 10.052, 8.297], [5.644, 4.556, 7.112], [9.24, 4.879, 0.927], [2.398, 3.067, 7.531], [10.563, 8.341, 10.223], [8.528, 6.402, 9.243], [0.982, 5.017, 10.831], [3.308, 5.027, 8.999], [10.222, 2.896, 3.521], [8.037, 5.344, 4.153], [9.57, 8.048, 4.871], [4.02, 7.794, 3.077], [7.671, 6.701, 6.528], [5.059, 7.84, 0.737], [3.618, 5.153, 1.232], [7.834, 2.863, 5.385], [10.635, 7.846, 7.541], [2.475, 8.097, 7.893], [5.231, 2.843, 4.246], [0.184, 2.839, 9.192], [7.777, 2.281, 2.345], [6.683, 0.369, 10.576], [0.624, 5.313, 8.154], [10.757, 2.014, 1.149], [6.088, 10.691, 2.618], [1.026, 10.072, 5.931], [5.938, 10.833, 5.412], [7.484, 8.982, 8.447], [2.906, 4.536, 5.221], [4.418, 8.192, 5.827], [1.4, 7.932, 2.038], [2.649, 2.544, 10.446], [6.772, 8.117, 3.623], [3.468, 10.374, 2.933], [8.779, 4.021, 7.901], [7.651, 8.665, 0.397], [6.158, 4.681, 10.136], [9.809, 0.437, 9.407], [9.074, 10.572, 6.855], [1.089, 5.455, 2.762]]}}, "run_times": ["melt and quench on the learned potential PET-MAD-S 1.6 (with VASP's single points, to correct its pressure), 6 runs (100 atoms): 2,674 to 4,573 s each on 16 vCPUs (AMD EPYC, Intel Xeon).", "r²SCAN+rVV10 relaxation in VASP, 6 runs (100 atoms): 3,053 to 5,642 s each on 16 vCPUs (AMD EPYC, Intel Xeon).", "r²SCAN response to a field in VASP, 4 runs (100 atoms): 2,464 to 3,543 s each on 16 vCPUs (AMD EPYC).", "r²SCAN+rVV10 force constants in VASP, 4 runs (100 atoms): 1,319 to 1,940 s each on 16 vCPUs (AMD EPYC, Intel Xeon).", "r²SCAN+rVV10 elastic constants in VASP, 6 runs (100 atoms): 2,730 to 4,389 s each on 16 vCPUs (AMD EPYC, Intel Xeon).", "HSE06 levels in VASP, 4 runs (100 atoms): 260 to 470 s each on 16 vCPUs (AMD EPYC).", "r²SCAN optical spectrum in VASP, 4 runs (100 atoms): 1,063 to 2,214 s each on 16 vCPUs (AMD EPYC, Intel Xeon)."]}